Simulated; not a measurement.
{"material": "amorphous Ga₁₄Ge₁₁S₇₅", "nominal_atomic_percent": {"Ga": 14.0, "Ge": 11.0, "S": 75.0}, "how_its_cells_were_made": "A learned potential (a NEP) cooled 6 melts of about 100 atoms (starting temperature 1200 K) at 0.7 K/ps, under 0.3 GPa, and another, PET-MAD, annealed them. VASP, in r²SCAN+rVV10 without spin, then relaxed each glass's atoms and volume at 0 K. The melts were cooled under a load, which was chosen to bring six trial glasses near their measured densities. So fast a quench leaves more disorder than a real glass has, and the composition may really crystallise or unmix.", "cells": 6, "density": {"method": "The volume that VASP's r²SCAN+rVV10 gave after the learned potential's quench.", "known_error": "It was about 4% under the measured density in 32 chalcogenide glasses and films.", "g_per_cm3": 2.67}, "thermal_conductivity": {"method": "Calculated by the harmonic theory of Allen and Feldman, in r²SCAN+rVV10 without spin, by our plane-wave PAW DFT code. That relaxed each cell's atoms again at its volume, to 0.003 eV/Å, and found its force constants by perturbation theory, at 420 eV and Γ. They were interpolated to 4×4×4 wavevectors. The long-ranged forces of the Born charges are left out in every cell, where the filled and empty levels at that k-point, which may be a defect's, lie within 0.5 eV, and the levels there are smeared by 0.05 eV. A mode's diffusivity sums its couplings to the others by the heat flux, and we gave that sum's delta function a Gaussian's standard deviation of 0.6 to 0.62 meV, which is four spacings of the lower half of the modes. The modes have Bose–Einstein statistics, and the structure is frozen at every temperature. Anharmonicity, the long free paths of sound waves, any electrons' heat and a film's interfaces are left out.", "known_error": "It usually reads low, and it failed its check on changes. For about 35 chalcogenide glasses and films at room temperature, it gave a median of about 0.75 of the measured value, and 0.6 to 1.15 for eight in ten. Most bulk selenides read about 0.7, as did Ge₂Sb₂Te₅, the best-measured film, while one laboratory's films and two Te-rich glasses mostly read high. It followed the changes among bulk Ge–Ga–Se glasses, but among like tellurides it did worse than assuming none. Other temperatures are unchecked, and many such glasses soften or crystallise below 600 K.", "numerical_tests": "In tests on about ten chalcogenide cells, another k-point moved the value at 300 K by up to 4%, and the recommended 500 eV by about 1% at most. Leaving out the Born charges' forces lowered it by 2 to 6%. VASP's force constants, with our own sum, gave 7% more in one cell. Twice the atoms moved GeSe₂'s by −1 ± 3%.", "at_300_k_w_per_m_k": 0.191, "its_standard_error_over_the_cells": 0.008, "by_cell_at_300_k_w_per_m_k": {"1": 0.199, "2": 0.206, "3": 0.17, "4": 0.219, "5": 0.169, "6": 0.186}, "thermal_diffusivity_at_300_k_mm2_per_s": 0.136, "by_temperature_w_per_m_k": {"100 K": 0.16, "150 K": 0.177, "200 K": 0.185, "250 K": 0.189, "300 K": 0.191, "400 K": 0.194, "500 K": 0.196, "600 K": 0.196}}, "minimum_thermal_conductivity": {"method": "Cahill and Pohl's formula, for comparison, with the speeds of sound from Voigt's averages of VASP's r²SCAN+rVV10 elastic constants. For those a learned potential proposed how the ions follow a strain.", "known_error": "It reads high. For about 35 chalcogenides, the value at 300 K was a median 1.3 times the measured one, and 1.1 to 2.1 for eight in ten. Such cells' Young's moduli average about 14% under the measured ones, so the speeds are probably a little low.", "longitudinal_and_transverse_speeds_km_per_s": [2.89, 1.61], "at_300_k_w_per_m_k": 0.38, "at_high_temperature_w_per_m_k": 0.39}, "thermodynamics": {"method": "Our harmonic sums over the same r²SCAN+rVV10 modes of our DFT code, at constant volume.", "known_error": "They weren't checked against measurements. They leave out anharmonicity, expansion, the glass transition and the configurational entropy.", "heat_capacity_j_per_g_k": {"100 K": 0.306, "150 K": 0.402, "200 K": 0.463, "250 K": 0.502, "300 K": 0.526, "400 K": 0.554, "500 K": 0.569, "600 K": 0.577}, "vibrational_entropy_at_300_k_j_per_k_and_mole_of_atoms": 31.0, "zero_point_energy_mev_per_atom": 42.2}, "vibrations": {"method": "Our sums over the same harmonic r²SCAN+rVV10 modes and Allen–Feldman diffusivities of our DFT code, with the cells pooled. A participation ratio is 1 where all atoms share a mode's energy equally.", "known_error": "They weren't checked against measurements. In four cells of various glasses, VASP's wavenumbers agreed within about 5 cm⁻¹ (root mean square). So small a cell describes the lowest band poorly, and overstates a localised mode's participation ratio.", "columns": ["per cent of the modes", "their mean diffusivity in mm²/s", "per cent of the conductivity at 300 K", "their mean participation ratio at Γ"], "by_wavenumber_per_cm": {"0 to 50": [7.8, 0.454, 29.3, 0.44], "50 to 100": [16.7, 0.244, 33.6, 0.45], "100 to 150": [16.9, 0.157, 21.6, 0.4], "150 to 200": [11.6, 0.086, 7.8, 0.29], "200 to 250": [4.8, 0.017, 0.6, 0.1], "250 to 300": [5.0, 0.012, 0.4, 0.06], "300 to 350": [11.2, 0.038, 2.9, 0.15], "350 to 400": [11.7, 0.037, 2.8, 0.16], "400 to 450": [7.4, 0.02, 0.9, 0.09], "450 to 500": [4.8, 0.004, 0.1, 0.04], "500 to 550": [2.0, 0.004, 0.0, 0.03], "550 to 600": [0.2, 0.0, 0.0, 0.02], "600 to 650": [0.1, 0.0, 0.0, 0.02]}}, "run_times": ["r²SCAN+rVV10 relaxation, perturbation theory and Allen–Feldman sums in our DFT code, 6 runs (100 atoms): 623 to 1,767 s each on 16 vCPUs (AMD EPYC)."]}